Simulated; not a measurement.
{"title": "On bare wurtzite ZnO(10-10), one Zn atom takes 1 HCOO", "sort": "removal by an acid", "process": "A model of a step in thermal atomic layer etching. Materials and reagents are varied systematically, so this pair needn't be a known or workable etch.", "surface": "bare wurtzite ZnO(10-10). The reacting atom is one of the top Zn atoms, chosen for its low coordination. It starts with 3 O as neighbours.", "notation": "Each energy is that of its equation's right side less the left, so it's negative where energy is released. What isn't in square brackets is a gas.", "series": [{"series": "On oxides, a metal atom takes 1 HCOO", "what_changes": "the surface", "here": "bare wurtzite ZnO(10-10)"}, {"series": "On bare wurtzite ZnO(10-10), one Zn atom takes 1 of an anionic ligand", "what_changes": "the ligand", "here": "HCOO"}, {"series": "On bare wurtzite ZnO(10-10), one Zn atom takes one HCOO after another", "what_changes": "their number", "here": 1}], "method": {"slab": "The slab was cut from the bulk crystal, with 4 bilayers, of which the lowest 2 are held. Its back is bare and relaxed. For this record DFT relaxed all but the 64 held atoms of the slab's 128 (Zn₆₄O₆₄), in a periodic cell of 12.23 by 12.23 Å at 116° (1.34 nm²) that is 30 Å high.", "dft": "Plane-wave PAW DFT in our DFT code, with a cutoff of 570 eV (around which the plane waves fade out), the Γ point alone, Gaussian smearing of 0.02 eV and a dipole correction. Each gas is one molecule in a box, at the same cutoff. Structures were converged on r²SCAN+rVV10's own forces, to 0.03 eV/Å unless a doubt says otherwise, by our optimiser, in which a learned potential only chooses the next point. Each energy is then a single point with a search for lower electronic states, magnetic ones included. The values in HSE06-D3(BJ), rev-vdW-DF2, RPBE and ωB97M-V are such single points on r²SCAN+rVV10's structures, and not those methods' own minima or saddles. RPBE has no dispersion term, so can put a state that dispersion binds, as it does a large adsorbed molecule, far too high.", "search": "Each changed surface was searched with the potential PET-MAD-S 1.6, learned from r²SCAN without spin, with D3(BJ) added, in 432 relaxations from random starts, short hot dynamics, ligands placed anew, hops of anions and hops of protons. Only forms in which every ligand is whole and bonded to the reacting atom, and no other metal atom has moved by over 1.6 Å, were counted. Those counts include a deeper search, from new starts and with more moves of anions, for the surface with 1 HCOO on its Zn atom and 1 H on its O atoms. Molecules' shapes and spins were searched with the learned potential OrbMol-v2. DFT relaxed the lowest one or few of each, and its own lowest is given. A lower form may exist."}, "known_errors": ["This sort missed our check against whether acetylacetone etches oxide powders continuously, a little or not at all, which tests only an order. Over 9 cases, the energy of an atom's whole removal from one flat face in r²SCAN+rVV10 put 7 of 20 like pairs (35%) in the measured order, where the mark was 75% and chance gives 50%. So these energies alone don't tell which oxides an acid etches. No other acid was tested. Split afterwards, 4 of 6 pairs of one valence were right, but only 3 of the other 14. The likely reason is that these energies lack the entropy of the gas that is used up, and so favour a metal that takes more ligands.", "A search with twice the effort and another seed led DFT to a form of one of the changed surfaces over 0.1 eV lower in 11 of 46 repeated cases (by up to 1.33 eV). Those repeats were made without any deeper search. On halides, slabs with 1.5 to 2.1 times the atoms changed 12 cases' energies by 0.076 eV on average (2.1% of their mean size), and by at most 0.22. VASP, on the same structures and where it found the same total moments, changed 26 cases' energies by 0.035 eV on average (1.3% of their mean size), and by at most 0.18. A finer k-mesh changed 24 cases' energies by 0.007 eV on average (0.2% of their mean size), and by at most 0.08.", "With two or more ligands on the atom, one search alone can miss a far lower form. ", "Molecules and crystals passed our check of the changes between like cases, against measured or tabulated enthalpies, which include the vibrations that these energies lack. r²SCAN+rVV10's mean errors, with their shares of the enthalpies' mean size, were 0.17 eV (5%) for 19 sublimations of halides, 0.10 eV (9%) for 13 gaseous dimers and adducts, 0.31 eV (33%) for 9 gas reactions that each exchange two to four F for Cl (half of it from InF₃ alone) and 0.33 eV (35%) for 4 reactions that form gaseous acetylacetonates. In the first two groups its values mostly lie above the enthalpies. On r²SCAN+rVV10's structures the four shares were 4, 8, 50 and 52% in HSE06-D3(BJ); 11, 10, 39 and 46% in rev-vdW-DF2; 43, 42, 41 and 53% in RPBE; 4, 5, 35 and 24% in ωB97M-V.", "Energies are electronic ones, extrapolated to no smearing, with no zero-point, thermal or entropy terms and no spin–orbit coupling. They hold for this slab and coverage, and the slab's size wasn't varied for this case.", "These are differences between minima. No barrier was calculated, nor any decomposition of the ligands, and each gas is the one written molecule, though some would condense or form larger ones."], "values": [{"quantity": "energy to take up the last ligand from its acid", "definition": "[the starting surface] + HCOOH → [the surface with 1 HCOO on its Zn atom and 1 H on its O atoms]", "eV": {"r²SCAN+rVV10": -2.39, "HSE06-D3(BJ)": -2.33, "rev-vdW-DF2": -2.09, "RPBE": -1.56, "ωB97M-V": -2.41}, "agreement": "The 4 methods with dispersion agree on the sign, and span 0.32 eV, or 13% of r²SCAN+rVV10's value. RPBE, without dispersion, has the same sign as r²SCAN+rVV10."}], "states": {"about": "All of these are r²SCAN+rVV10's, unless a key names another method. An atom's number is its place in the cell, and a bonded neighbour is any atom within about 1.3 times the sum of the covalent radii. A slab's gap and edges are those of the whole thin slab at its k-points, surface states and underside included, so they aren't the material's own. The dipole is the whole cell's, and is positive where its positive end is on top. Numbers differ from state to state. Positions are those of the reacting atom, its ligands and their bonded neighbours, or of the atoms around a vacancy, with the vacuum along +z.", "each": [{"state": "the starting surface", "formula": "Zn₆₄O₆₄", "bonded_neighbours_Å": {"Zn115": "O123 1.84, O107 1.91, O110 1.91"}, "bonds_that_tie_it_to_the_surface_Å": {"Zn115": [1.84, 1.91, 1.91]}, "bader_charges_e": {"Zn115": 1.25}, "gap_eV": {"r²SCAN+rVV10": 1.26, "HSE06-D3(BJ)": 2.55}, "band_edges_from_the_vacuum_eV": {"r²SCAN+rVV10": {"highest_filled": -5.91, "lowest_empty": -4.65}, "HSE06-D3(BJ)": {"highest_filled": -6.72, "lowest_empty": -4.17}}, "dipole_e_Å": -0.02, "positions_Å": "O107 -3.77 9.94 14.35; O110 -5.47 7.20 14.35; Zn115 -3.92 8.13 14.97; O123 -2.39 7.18 15.32"}, {"state": "the surface with 1 HCOO on its Zn atom and 1 H on its O atoms", "formula": "Zn₆₄CH₂O₆₆", "other_starts_relaxed_by_dft_lie_higher_by_eV": [0.17, 0.39, 0.55], "bonded_neighbours_Å": {"Zn115": "O107 1.92, O110 1.94, O131 1.94, O123 2.07", "H133": "O123 0.96"}, "bonds_that_tie_it_to_the_surface_Å": {"Zn115": [1.92, 1.94, 2.07]}, "ligands'_bonds_to_metal_atoms_Å": ["HCOO: O129–Zn116 1.98, O131–Zn115 1.94"], "rise_from_its_starting_place_Å": 0.34, "bader_charges_e": {"Zn115": 1.33, "O129": -1.25, "O131": -1.26, "sum over the ligands": -0.7}, "gap_eV": {"r²SCAN+rVV10": 1.29, "HSE06-D3(BJ)": 2.59}, "band_edges_from_the_vacuum_eV": {"r²SCAN+rVV10": {"highest_filled": -5.74, "lowest_empty": -4.45}, "HSE06-D3(BJ)": {"highest_filled": -6.59, "lowest_empty": -4.0}}, "dipole_e_Å": 0.12, "positions_Å": "O107 -3.74 9.93 14.30; O110 -5.43 7.21 14.40; Zn115 -4.16 8.35 15.31; Zn116 -2.35 10.87 15.36; O123 -2.44 7.21 15.29; O129 -3.17 10.83 17.16; C130 -3.79 9.89 17.70; O131 -4.15 8.79 17.20; H132 -4.06 10.03 18.76; H133 -2.22 7.11 16.22"}, {"state": "HCOOH", "formula": "CH₂O₂", "bonded_neighbours_Å": {"H1": "O2 0.97"}, "bader_charges_e": {"H1": 0.59, "O4": -1.21}}]}, "run_times": ["r²SCAN+rVV10 relaxation in our DFT code, with the learned potential PET-MAD choosing the steps, 5 runs (128 to 133 atoms): 30 to 75 s each on 16 vCPUs (AMD EPYC).", "r²SCAN+rVV10 single point in our DFT code, with a search for lower electronic states, 5 runs (128 to 133 atoms): 71 to 93 s each on 16 vCPUs (AMD EPYC).", "search for low forms with the learned potential PET-MAD and D3(BJ), 3 runs (129 to 133 atoms): 1,386 to 1,742 s each on 16 vCPUs (AMD EPYC, Intel Xeon).", "search for low forms with the learned potential PET-MAD and D3(BJ), 2 runs (128 to 129 atoms): 1,570 to 2,413 s each on 32 vCPUs (AMD EPYC).", "rev-vdW-DF2 single point in our DFT code, with a search for lower electronic states, 2 runs (128 to 133 atoms): 40 to 52 s each on 16 vCPUs (AMD EPYC).", "RPBE single point in our DFT code, with a search for lower electronic states, 2 runs (128 to 133 atoms): 31 to 37 s each on 16 vCPUs (AMD EPYC).", "HSE06-D3(BJ) single point in our DFT code, with a search for lower electronic states, 2 runs (128 to 133 atoms): 13 to 20 s each on one H200.", "ωB97M-V single point in our DFT code, with a search for lower electronic states (128 atoms): 30 s on one H100.", "ωB97M-V single point in our DFT code, with a search for lower electronic states (133 atoms): 44 s on one H200.", "search for a molecule's low forms with the learned potential OrbMol-v2 (5 atoms): 11 s on 8 vCPUs (AMD EPYC).", "r²SCAN+rVV10 relaxation of a molecule in our DFT code, with the learned potential OrbMol-v2 choosing the steps (5 atoms): 16 s on 16 vCPUs (AMD EPYC).", "r²SCAN+rVV10 single point of a molecule in our DFT code, with a search for lower electronic states (5 atoms): 40 s on 8 vCPUs (AMD EPYC).", "rev-vdW-DF2 single point of a molecule in our DFT code, with a search for lower electronic states (5 atoms): 21 s on 8 vCPUs (AMD EPYC).", "RPBE single point of a molecule in our DFT code, with a search for lower electronic states (5 atoms): 13 s on 8 vCPUs (AMD EPYC).", "HSE06-D3(BJ) single point of a molecule in our DFT code, with a search for lower electronic states (5 atoms): 28 s on 8 vCPUs (AMD EPYC).", "ωB97M-V single point of a molecule in our DFT code, with a search for lower electronic states (5 atoms): 72 s on 8 vCPUs (AMD EPYC)."]}